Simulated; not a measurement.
{"material": "amorphous SiO₂/largely crystalline HfO₂ with an oxide layer of 50% Lu and 50% Pm", "family": "dipole layers between amorphous silica and largely crystalline hafnia", "design": {"dopant": "Lu", "codopant": "Pm", "share": 50}, "added_cations_1e14_per_cm2": {"Lu": 3.63, "Pm": 3.63}, "method": "Learned potentials made this structure. NEP89 quenched the two films, and PET-MAD relaxed them, and then, with every mass set to 25 u, melted the middle of the stack at 5000 K, held it at 3200 K for 4.5 ps, cooled it to 1400 K in 9 ps and then to 100 K, and relaxed it. r²SCAN in our DFT code at 500 eV (PAW, Γ point, dipole correction) then relaxed it for up to 12 steps, towards 0.12 eV/Å. Atoms tagged 0 stayed where the potentials put them, and those tagged 2 moved as one body. The undoped stacks' and crystalline oxides' values were calculated beforehand in our DFT code, with the same PAW files. A threshold shift is the vacuum step of a blank, which is the same stack with a layer of HfO₂, less this stack's. The learned potential is poor for open 4f shells, so it melted La in place of Pm, and only the DFT relaxation tells the two apart. There Pm is trivalent, with its 4f electrons held in the core, so their levels are left out of the gap.", "check_against_measurements": "This method missed its check: for six elements, differences between mean shifts were 0.32 V off, where 0.25 was allowed and predicting no change gives 0.44. That supports a large change's direction, and not its size. The other quantities are unchecked. No measured shift was compared for Lu. No measured shift was compared for Pm.", "limits": "There is no silicon channel, gate metal or fixed charge, and the layer was put at the interface by hand. The potentials have no explicit long-range electrostatics. PET-MAD's energies favour large dipoles more than r²SCAN's do, so it probably exaggerates differences between layers. The slab's free faces can set its gap. The melt's height is fixed by an assumed volume for each oxide, which the added thickness mostly repeats.", "note": "This is one small glass. Its step scatters from glass to glass by 0.6 to 1.2 V, depending on the layer, so only the mean of many is a prediction. A state's shares are as our DFT code divides it among the atoms, and another division would give other shares.", "caution": "Some of these results are doubtful; see the notes after them.", "zero_of_the_shifts": "The blank only adds HfO₂ to HfO₂, which should shift nothing, yet its vacuum step lies 0.26 ± 0.05 V from that of the stack with no layer, for an unknown cause. So the zero of these shifts is unsure by about that much, and those from the blank were mostly more negative than the measured ones.", "threshold_shift_of_all_cells_V": {"mean": -0.48, "standard_error": 0.073, "cells": 127, "mean_from_the_stack_with_no_layer": -0.215}, "r2SCAN": {"vacuum_step_hafnia_less_silica_eV": -0.059, "slab_gap_eV": 4.227, "highest_filled_state_shares": {"O": 0.9, "Si": 0.01, "Hf": 0.02, "Pm": 0.01, "Lu": 0.06}, "lowest_empty_state_shares": {"O": 0.58, "Si": 0.06, "Hf": 0.15, "Pm": 0.15, "Lu": 0.06}, "threshold_shift_V": -0.395, "largest_force_left_eV_per_angstrom": 0.083, "dopants": {"Lu": {"effective_coordination_number": 4.63, "oxygen_bond_angstrom": 2.175, "share_of_its_oxygens_on_Si": 0.61, "share_of_its_oxygens_on_Hf": 0.39}, "Pm": {"effective_coordination_number": 4.61, "oxygen_bond_angstrom": 2.316, "share_of_its_oxygens_on_Si": 0.32, "share_of_its_oxygens_on_Hf": 0.68}}, "Si_O_Si_bridges": 39, "oxygens_on_one_Si": 18, "O_O_bonds": 0}, "structure_from_the_learned_potentials": {"cell_angstrom": [10.5, 10.5, 30.0], "elements": "O O Si Si Si O O O Si O O Si O O Si O Si O Si Si O O O O O Si O Si O O O O Si O Si Si O O Si O O O O Si O O O O O O Si O O Si O O O O O O Si O Si O Si Si O O O Si Si O O O O O O O Hf O O Hf O Hf O Hf Hf O Hf O Hf Hf O O Hf O O O Hf O O O O O O Hf O O Hf O O Hf O O Hf O Hf O Hf O Hf Hf Hf O Hf O Hf O O O Hf O O O O O O O O O Hf O O Hf Pm Pm O Lu O O O Lu O Pm Lu Lu O O O Pm O O O O", "tags": "11100011100110011011101000011110000000100010011110101111001111101011100022111121112122111221121122212221122111211111211112212211121212112211111211111111111111111111", "positions_angstrom": [[3.682, 0.13, 10.497], [9.482, 0.407, 11.105], [1.242, 5.885, 11.617], [5.177, 0.056, 7.149], [10.236, 8.836, 7.535], [8.065, 0.122, 8.848], [1.852, 9.882, 13.468], [4.187, 2.441, 9.376], [9.415, 1.646, 18.586], [1.141, 4.42, 7.929], [4.697, 5.555, 5.969], [0.535, 2.787, 11.35], [9.084, 5.891, 14.671], [2.021, 5.082, 5.564], [1.091, 3.98, 6.362], [9.096, 8.433, 13.865], [3.67, 5.855, 13.504], [6.965, 6.523, 7.112], [9.007, 9.89, 9.986], [4.643, 3.999, 9.488], [1.205, 6.147, 9.988], [5.476, 10.496, 8.712], [7.773, 6.869, 9.403], [4.266, 1.364, 6.75], [8.49, 2.088, 7.119], [3.159, 6.142, 6.094], [2.283, 10.496, 5.779], [5.306, 10.261, 10.27], [6.727, 6.566, 11.703], [1.819, 2.122, 10.592], [5.612, 4.173, 10.746], [9.384, 10.019, 6.739], [2.674, 8.983, 6.292], [4.204, 9.258, 6.87], [2.622, 1.268, 6.762], [8.585, 3.684, 6.776], [8.774, 4.814, 7.956], [2.877, 6.382, 7.682], [2.954, 1.405, 9.718], [6.706, 0.15, 6.543], [2.934, 7.616, 5.41], [1.292, 8.655, 7.124], [1.118, 4.272, 11.953], [8.154, 0.487, 7.27], [1.854, 2.555, 6.184], [5.646, 8.623, 10.545], [3.237, 4.767, 9.625], [6.432, 8.726, 15.142], [7.476, 0.694, 15.837], [9.471, 7.399, 7.342], [7.547, 1.974, 14.755], [7.084, 4.106, 6.185], [0.555, 1.8, 19.06], [8.129, 4.91, 15.644], [6.181, 0.603, 11.307], [0.016, 6.613, 12.414], [10.009, 3.853, 5.929], [5.543, 4.683, 8.332], [4.091, 7.17, 14.393], [8.185, 8.803, 10.894], [7.054, 7.691, 10.594], [8.292, 1.323, 13.459], [9.997, 7.068, 13.926], [2.164, 1.002, 8.322], [6.296, 4.985, 11.999], [2.068, 5.464, 8.745], [8.694, 5.185, 17.16], [3.032, 4.609, 14.323], [5.988, 2.336, 14.566], [8.352, 6.4, 7.975], [6.032, 5.204, 6.859], [10.206, 9.215, 9.116], [9.385, 3.323, 22.945], [1.88, 10.184, 22.326], [10.123, 1.791, 21.271], [0.567, 4.258, 15.872], [4.365, 10.485, 15.055], [2.167, 6.93, 18.687], [3.322, 8.584, 22.775], [0.48, 2.018, 12.8], [4.724, 1.352, 20.907], [8.756, 8.565, 19.003], [9.964, 8.667, 24.59], [5.879, 3.692, 21.529], [1.91, 1.589, 24.251], [3.091, 1.547, 22.588], [8.58, 9.375, 15.715], [5.005, 5.716, 21.666], [5.72, 10.179, 16.614], [4.139, 3.366, 22.741], [8.697, 1.404, 22.74], [0.659, 0.183, 20.573], [0.191, 8.764, 20.196], [6.821, 4.74, 23.485], [5.957, 10.388, 21.656], [2.813, 3.179, 18.226], [9.776, 7.017, 22.704], [7.223, 7.73, 24.516], [5.947, 6.604, 23.564], [5.202, 9.271, 19.95], [9.89, 10.159, 22.45], [1.515, 3.539, 22.451], [1.991, 8.635, 24.405], [6.939, 1.945, 21.871], [4.808, 6.796, 19.079], [0.636, 6.91, 24.165], [1.734, 6.799, 22.466], [4.023, 5.293, 16.988], [6.15, 7.388, 20.536], [2.341, 5.033, 20.591], [1.903, 5.014, 24.474], [3.762, 1.64, 19.205], [0.391, 4.332, 18.634], [2.6, 10.399, 19.003], [0.975, 2.868, 17.201], [4.904, 3.687, 19.7], [8.73, 5.227, 22.706], [7.536, 6.829, 19.198], [0.793, 3.409, 20.495], [8.58, 2.902, 19.122], [1.03, 6.889, 20.441], [3.034, 5.16, 22.766], [0.522, 3.372, 24.145], [7.307, 9.242, 17.582], [8.393, 8.527, 23.111], [9.906, 1.407, 24.433], [3.556, 8.582, 19.018], [10.106, 5.052, 20.988], [8.313, 3.337, 15.25], [7.39, 10.32, 23.109], [3.686, 5.125, 18.963], [9.926, 5.198, 24.486], [9.222, 0.162, 19.214], [5.407, 8.375, 22.328], [7.437, 6.876, 22.129], [2.838, 8.146, 20.871], [3.952, 6.75, 23.826], [4.318, 0.008, 23.013], [9.691, 8.458, 17.097], [9.952, 6.745, 19.107], [8.751, 5.002, 19.238], [2.238, 1.817, 20.764], [4.934, 1.277, 17.611], [0.698, 10.257, 24.039], [1.934, 9.92, 15.534], [0.445, 6.341, 16.939], [5.058, 5.206, 13.008], [5.281, 6.895, 16.23], [9.78, 1.798, 17.027], [4.309, 8.732, 17.111], [6.572, 5.334, 15.645], [7.886, 2.115, 11.546], [10.183, 10.427, 15.176], [4.454, 3.209, 15.874], [1.32, 3.42, 14.162], [10.308, 10.449, 13.07], [0.783, 7.344, 14.87], [7.592, 9.024, 20.791], [2.667, 6.331, 12.291], [4.94, 9.283, 13.405], [2.119, 2.084, 15.656], [7.551, 4.62, 20.882], [9.646, 2.99, 10.647], [7.455, 4.01, 12.433]]}, "structure_after_r2SCAN": {"cell_angstrom": [10.5, 10.5, 30.0], "elements": "O O Si Si Si O O O Si O O Si O O Si O Si O Si Si O O O O O Si O Si O O O O Si O Si Si O O Si O O O O Si O O O O O O Si O O Si O O O O O O Si O Si O Si Si O O O Si Si O O O O O O O Hf O O Hf O Hf O Hf Hf O Hf O Hf Hf O O Hf O O O Hf O O O O O O Hf O O Hf O O Hf O O Hf O Hf O Hf O Hf Hf Hf O Hf O Hf O O O Hf O O O O O O O O O Hf O O Hf Pm Pm O Lu O O O Lu O Pm Lu Lu O O O Pm O O O O", "tags": "11100011100110011011101000011110000000100010011110101111001111101011100022111121112122111221121122212221122111211111211112212211121212112211111211111111111111111111", "positions_angstrom": [[3.668, 0.15, 10.46], [9.476, 0.432, 11.086], [1.427, 5.994, 11.593], [5.177, 0.056, 7.149], [10.236, 8.836, 7.535], [8.065, 0.122, 8.848], [1.835, 9.985, 13.22], [4.219, 2.443, 9.359], [9.571, 1.725, 18.551], [1.141, 4.42, 7.929], [4.697, 5.555, 5.969], [0.578, 2.906, 11.315], [9.534, 5.989, 14.678], [2.021, 5.082, 5.564], [1.091, 3.98, 6.362], [9.336, 8.547, 13.892], [3.838, 5.912, 13.483], [6.965, 6.523, 7.112], [9.01, 9.894, 9.987], [4.649, 4.005, 9.498], [1.279, 6.236, 9.968], [5.476, 10.496, 8.712], [7.778, 6.867, 9.4], [4.266, 1.364, 6.75], [8.49, 2.088, 7.119], [3.159, 6.142, 6.094], [2.283, 10.496, 5.779], [5.272, 10.257, 10.272], [6.713, 6.6, 11.698], [1.855, 2.2, 10.579], [5.594, 4.212, 10.765], [9.384, 10.019, 6.739], [2.674, 8.983, 6.292], [4.204, 9.258, 6.87], [2.622, 1.268, 6.762], [8.585, 3.684, 6.776], [8.774, 4.814, 7.956], [2.877, 6.382, 7.682], [2.96, 1.436, 9.711], [6.706, 0.15, 6.543], [2.934, 7.616, 5.41], [1.292, 8.655, 7.124], [1.174, 4.392, 11.897], [8.154, 0.487, 7.27], [1.854, 2.555, 6.184], [5.633, 8.617, 10.528], [3.226, 4.741, 9.605], [6.735, 8.892, 15.072], [7.638, 0.866, 15.859], [9.471, 7.399, 7.342], [7.652, 2.15, 14.784], [7.084, 4.106, 6.185], [0.722, 1.856, 18.995], [8.424, 5.089, 15.567], [6.173, 0.54, 11.347], [0.326, 6.811, 12.462], [10.009, 3.853, 5.929], [5.543, 4.683, 8.332], [4.331, 7.256, 14.299], [8.169, 8.814, 10.885], [7.046, 7.7, 10.571], [8.292, 1.423, 13.456], [10.336, 7.263, 13.973], [2.164, 1.002, 8.322], [6.356, 4.998, 11.994], [2.068, 5.464, 8.745], [8.924, 5.266, 17.116], [3.09, 4.738, 14.312], [6.102, 2.552, 14.701], [8.352, 6.4, 7.975], [6.032, 5.204, 6.859], [10.206, 9.215, 9.116], [9.55, 3.383, 22.885], [2.044, 10.244, 22.266], [10.314, 1.832, 21.228], [0.821, 4.426, 15.932], [4.529, 10.472, 14.907], [2.317, 6.987, 18.556], [3.487, 8.644, 22.715], [0.471, 2.174, 12.77], [4.895, 1.379, 20.836], [8.907, 8.634, 18.96], [10.129, 8.728, 24.53], [6.054, 3.754, 21.502], [2.075, 1.649, 24.191], [3.256, 1.607, 22.528], [8.774, 9.526, 15.746], [5.172, 5.791, 21.616], [5.862, 10.298, 16.519], [4.304, 3.426, 22.681], [8.861, 1.465, 22.68], [0.85, 0.234, 20.503], [0.373, 8.825, 20.133], [6.985, 4.8, 23.426], [6.125, 10.429, 21.6], [2.991, 3.233, 18.11], [9.941, 7.078, 22.644], [7.387, 7.79, 24.456], [6.112, 6.664, 23.505], [5.352, 9.295, 19.884], [10.055, 10.219, 22.39], [1.68, 3.6, 22.392], [2.156, 8.695, 24.345], [7.098, 2.016, 21.822], [4.953, 6.827, 18.995], [0.801, 6.97, 24.105], [1.898, 6.859, 22.406], [4.382, 5.232, 16.909], [6.29, 7.424, 20.476], [2.519, 5.106, 20.523], [2.067, 5.075, 24.414], [3.923, 1.709, 19.16], [0.588, 4.421, 18.606], [2.76, 10.456, 18.988], [1.116, 2.94, 17.158], [5.024, 3.733, 19.685], [8.894, 5.287, 22.646], [7.68, 6.898, 19.123], [0.93, 3.468, 20.453], [8.786, 2.989, 19.149], [1.216, 6.936, 20.374], [3.198, 5.22, 22.706], [0.687, 3.432, 24.086], [7.452, 9.376, 17.541], [8.557, 8.587, 23.051], [10.071, 1.467, 24.373], [3.712, 8.64, 18.938], [10.257, 5.116, 20.944], [8.525, 3.514, 15.123], [7.554, 10.38, 23.049], [3.851, 5.145, 18.876], [10.091, 5.258, 24.426], [9.387, 0.228, 19.141], [5.571, 8.435, 22.268], [7.6, 6.945, 22.07], [3.015, 8.182, 20.797], [4.117, 6.811, 23.766], [4.482, 0.068, 22.953], [9.813, 8.469, 17.07], [10.109, 6.813, 19.082], [8.913, 5.085, 19.198], [2.42, 1.918, 20.694], [4.999, 1.363, 17.482], [0.863, 10.317, 23.979], [2.148, 9.87, 15.253], [0.551, 6.443, 16.971], [5.195, 5.144, 13.087], [5.486, 6.94, 16.227], [9.878, 1.953, 16.99], [4.502, 8.808, 17.04], [6.977, 5.743, 15.458], [7.949, 2.145, 11.505], [10.404, 10.534, 15.206], [4.363, 3.182, 15.846], [1.339, 3.592, 14.132], [10.359, 10.596, 13.072], [1.094, 7.588, 14.959], [7.739, 9.09, 20.734], [2.909, 6.34, 12.19], [5.409, 9.259, 13.36], [2.214, 2.169, 15.55], [7.686, 4.706, 20.816], [9.701, 3.044, 10.572], [7.578, 4.066, 12.325]]}, "notes_on_the_results": {"known_limit": "Where our DFT code holds a lanthanide's 4f shell in the core, it uses pslibrary's PAW files with an added f projector. That projector was set by agreement with VASP, so a repeat in VASP isn't wholly independent. "}, "run_times": ["melt and quench of 2 cells with the learned potential PET-MAD, 64 runs (164 atoms): 2,799 to 5,466 s each on 4 vCPUs (AMD EPYC, Intel Xeon).", "r²SCAN relaxation in our DFT code, 128 runs (164 atoms): 192 to 1,588 s each on 16 vCPUs (AMD EPYC, Intel Xeon).", "HSE06 single point in our DFT code, 4 runs (164 atoms): 889 to 1,066 s each on 16 vCPUs (Intel Xeon)."]}